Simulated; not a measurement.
{"formula": "ZnNi(CN)4", "space_group": "P4_2/mcm", "property": "surface energy and band edges", "of": {"face": "(1 0 2)", "termination": "N (out of CN), with C (out of CN) at 0.96 Å and CN at 2.37 Å beneath it as cut"}, "method": {"name": "r²SCAN on a slab, with HSE06 for the band edges that are marked so", "program": "dft", "known_error": "In our tests on ten faces, ionisation energies were on average 0.4 eV off in HSE06 and 0.8 in r²SCAN, and up to 1.1 and 1.7 too low (MgO), and seven faces' affinities 0.3 and 0.4 eV off on average, and up to 0.9 and 1.2; the surface energy is untested."}, "notes": ["The band edges are the crystal's own, and leave out the face's states in the gap.", "The cut isn't flat, but goes round some atoms.", "The cut breaks 4.6 Zn–N (1.95 Å) bonds per nm², for the two new faces together.", "The slab is bare and stoichiometric. A learned potential (PET-OMat) chose its cut and starting positions, from which r²SCAN relaxed it, with its middle held. A reconstruction may have been missed.", "The remaining notes are on the crystal's structure and ground state.", "The gap in r²SCAN is typically 20 to 30% too narrow, by our tests."], "caution": "Some of these results are doubtful; see the notes after them.", "values": {"surface_energy_J_per_m2": null, "ionisation_energy_eV": 6.73, "electron_affinity_eV": 3.3, "ionisation_energy_hse06_eV": 8.07, "electron_affinity_hse06_eV": 2.79, "gap_at_face_eV": 3.26, "empty_surface_states_below_conduction_bottom_eV": 0.17, "tensile_surface_stress_averaged_over_directions_N_per_m": 0.3, "outer_atoms_move_out_from_slab_middle_A": {"N": -1.77}}, "structure": {"cell": {"a": 5.231, "c": 12.982}, "sites": [["Zn", "2b", 0, 0, 0.25], ["Ni", "2c", 0.5, 0.5, 0], ["C", "8o", 0.3242, 0.3242, 0.0989], ["N", "8o", 0.2108, 0.2108, 0.1603]], "relaxed_in": "r²SCAN", "starting_structure": "a calculated one from the Open Quantum Materials Database", "slab": {"atoms": 100, "thickness_A": 20.4, "surface_cell": {"a": 5.23, "b": 16.67, "gamma": 90.0}}}, "ground_state": {"method": "r²SCAN", "program": "dft", "energy_above_hull_meV_per_atom": 239, "magnetic_order": "none"}, "notes_on_the_results": {"notes": ["Relaxed in a learned potential, the crystal would itself distort in this face's cell. That may have lowered the surface energy by up to 0.05 J/m², so it isn't given as a value. The slab's free planes may have distorted too, so its other values are less sure.", "Relaxing moves N atoms by up to 2.5 Å, so the values are of a face that has rearranged, and may no longer end as it was cut."]}, "run_times": {"this_property": ["The learned potential PET-OMat, first guess at the structure, which DFT may not use (20 atoms): 9 s on 4 vCPUs (Intel Xeon).", "The learned potential PET-OMat, screening and relaxations of candidate slabs, 5 runs: from 3.0 min (at most 128 atoms, 1 face) to 15 min (at most 128 atoms, 12 faces) on 16 vCPUs (Intel Xeon), summing to 42 min.", "r²SCAN relaxation in a fixed cell, 7 runs (cell with vacuum): from 25 s (60 atoms, 4 k-points, 5 steps) to 11 min (200 atoms, 9 k-points, 9 steps) on 16 vCPUs (Intel Xeon), summing to 25 min.", "r²SCAN single point, 20 runs: from 20 s (120 atoms, 4 k-points, cell with vacuum) to 8.8 min (100 atoms, 40 k-points, cell with vacuum) on 16 vCPUs, summing to 53 min.", "r²SCAN single point, 4 runs: from 13 s (20 atoms, 42 k-points) to 45 s (20 atoms, 48 k-points) on 4 vCPUs (Intel Xeon), summing to 1.9 min.", "r²SCAN single point with band energies, 3 runs (cell with vacuum): from 2.0 min (120 atoms, 4 k-points, bands at 10 k-points) to 20 min (200 atoms, 16 k-points, bands at 14 k-points) on 16 vCPUs (Intel Xeon), summing to 25 min.", "r²SCAN single point with band energies, 2 runs (20 atoms, bands at 1 k-point): 8 s (16 k-points) and 21 s (18 k-points) on 4 vCPUs (Intel Xeon).", "HSE06 single point with band energies (20 atoms, 16 k-points, bands at 2 k-points): 19 s on 16 vCPUs (Intel Xeon).", "HSE06 single point, 3 runs (cell with vacuum): from 2.0 min (60 atoms, 3 k-points) to 20 min (120 atoms, 4 k-points) on 16 vCPUs (Intel Xeon), summing to 25 min.", "Together these used 45 vCPU-hours.", "These runs were for 7 cuts of its faces together."]}}